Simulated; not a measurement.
{"formula": "CrC6O6", "space_group": "Pnma", "property": "relaxed structure and ground state", "method": {"name": "optB88-vdW", "program": "VASP 6.6.1", "in_general": "The crystal is relaxed with density functional theory in VASP, a plane-wave PAW code, using optB88-vdW, a nonlocal van der Waals functional, with spin. DFT starts from a learned potential's guess (PET-MAD or PET-OMat) where that lies near the starting structure, and from the starting structure too where the guess goes far. A few collinear magnetic orders are tried wherever a moment survives, and the relaxation keeps the starting symmetry unless such an order lowers it. All this is at 0 K, for perfectly ordered crystals, without zero-point energy, spin–orbit coupling or a Hubbard U. VASP gives the energies, forces and stresses, and our own optimiser moves the atoms and the cell, with the stress corrected for the finite cutoff."}, "structure": {"cell": {"a": 11.436, "b": 10.856, "c": 6.158}, "sites": [["Cr", "4c", 0.1274, 0.25, 0.0609], ["C", "4c", 0.0371, 0.25, 0.8009], ["C", "4c", 0.2192, 0.25, 0.3183], ["C", "8d", 0.028, 0.1266, 0.1802], ["C", "8d", 0.225, 0.1247, 0.9411], ["O", "4c", 0.2751, 0.25, 0.4743], ["O", "4c", 0.4834, 0.25, 0.8574], ["O", "8d", 0.033, 0.5524, 0.7487], ["O", "8d", 0.2173, 0.5481, 0.3686]], "relaxed_in": "optB88-vdW", "starting_structure": "a calculated one from the Materials Project", "before_relaxation": {"space_group": "Pnma", "cell": {"a": 11.506, "b": 10.864, "c": 6.204}, "sites": [["Cr", "4c", 0.1278, 0.25, 0.0609], ["C", "4c", 0.0393, 0.25, 0.804], ["C", "4c", 0.2177, 0.25, 0.3158], ["C", "8d", 0.0295, 0.1273, 0.1773], ["C", "8d", 0.224, 0.1256, 0.9426], ["O", "4c", 0.2726, 0.25, 0.4712], ["O", "4c", 0.4864, 0.25, 0.8535], ["O", "8d", 0.0311, 0.5528, 0.7538], ["O", "8d", 0.2192, 0.5491, 0.3697]]}}, "values": {"volume_Å3_per_atom": 14.7, "density_g_per_cm3": 1.91, "formation_energy_eV_per_atom": -0.833, "band_gap_eV": 3.42, "least_direct_gap_eV": 3.42, "magnetic_order": "none"}, "notes_on_the_results": {"notes": ["Relaxed CrC₆O₆: space group Pnma, 52 atoms in the primitive cell, 14.70 Å³ per atom, 1.91 g/cm³", "Neighbours: Cr has 6 C (4 at 1.90 and 2 at 1.91 Å) [CrC₆ octahedron]. C1, C2, C3 and C4 have 1 O at 1.15 Å and 1 Cr at 1.90 to 1.91 Å (O–C–Cr 179 to 180°). O1, O2, O3 and O4 have 1 C at 1.15 Å.", "The strongest bonds, judged by their lengths, form separate CrC₆O₆ groups, and the shortest contact between those is C–O at 3.10 Å.", "DFT ends in this structure both from the starting structure and from a learned potential's guess.", "Formation energy: −0.833 eV per atom, from antiferromagnetic bcc Cr (space group Im-3m), graphite (space group P6_3/mmc) and O₂ molecules.", "Magnetism: no moments survive from a start with parallel spins.", "Band gap (optB88-vdW): 3.42 eV, direct, at the zone-boundary point k = (0, 0.5, 0). The conduction bands are as low at Γ, to within 0.01 eV. Here k is in the reciprocal axes of the conventional cell."]}, "run_times": {"this_calculation": ["The learned potential PET-OMat, first guess at the structure, which DFT may not use (52 atoms): 15 s on 4 vCPUs (AMD EPYC).", "VASP, optB88-vdW single point, 2 runs (52 atoms, spin-polarised, light settings): 6.0 min (8 k-points) and 6.6 min (12 k-points) on 32 vCPUs.", "The learned potential PET-OMat, finite-difference Hessian to precondition DFT's relaxation, 4 runs (52 atoms): 12 to 18 s each on 4 vCPUs, summing to 60 s.", "VASP, optB88-vdW relaxation, 4 runs (52 atoms): from 12 min (4 k-points, 6 steps) to 41 min (8 k-points, 13 steps) on 32 vCPUs, summing to 92 min.", "VASP, optB88-vdW single point with band energies (52 atoms, 16 k-points, bands at 64 k-points): 23 min on 32 vCPUs (Intel Xeon).", "Together these used 68 vCPU-hours."]}}